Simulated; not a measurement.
{"formula": "HfPS", "space_group": "Immm", "property": "plasma frequency and Fermi velocity", "method": {"name": "r²SCAN", "program": "The DFT code and BoltzTraP2 26.3.1", "known_error": "In our tests on 28 metals, its plasma frequencies missed the measured ones by 13% in the median and were mostly too high, most of all in the magnets Fe and FeSn, at 1.7 and 2.6 times the measured."}, "notes": ["BoltzTraP2 interpolated the bands from 2155 irreducible k-points. The sums over the Fermi surface are at 300 K, without spin–orbit coupling. The plasma frequency is Drude's, unscreened. All electrons are taken to have one mean free path λ, which isn't calculated. Correlations that make electrons heavier are left out."], "values": {"plasma_frequency_eV": 1.86, "rms_fermi_velocity_1e5_m_per_s": 4.05, "resistivity_times_mean_free_path_1e-16_ohm_m2": 63.0, "lowest_plasma_frequency_eV": 0.82, "highest_plasma_frequency_eV": 2.95, "resistivity_times_mean_free_path_along_best_axis_1e-16_ohm_m2": 26.7, "resistivity_times_mean_free_path_along_worst_axis_1e-16_ohm_m2": 267}, "structure": {"cell": {"a": 3.542, "b": 4.881, "c": 12.261}, "sites": [["Hf", "4i", 0, 0, 0.3665], ["P", "4g", 0, 0.2281, 0], ["S", "4j", 0.5, 0, 0.2134]], "relaxed_in": "r²SCAN", "starting_structure": "a calculated one from the Alexandria database"}, "ground_state": {"method": "r²SCAN", "program": "dft", "energy_above_hull_meV_per_atom": 0, "magnetic_order": "none"}, "notes_on_the_results": {"notes": ["The plasma frequency is 2.95 eV along a, 0.98 along b and 0.82 along c, with a root mean square of 1.86. On their own k-mesh, these sums have 0.14 states per eV and atom at the Fermi level.", "The resistivity times λ is 26.7 × 10⁻¹⁶ Ω m² along a, 154 along b and 267 along c, with a harmonic mean of 63.0."]}, "run_times": {"this_property": ["r²SCAN single point with band energies (6 atoms, 480 k-points, bands at 149 k-points): 19 s on 4 vCPUs (AMD EPYC).", "r²SCAN single point with band energies, 6 runs (6 atoms, 480 k-points): from 7 s (bands at 306 k-points) to 21 s (bands at 2,155 k-points) on 16 vCPUs (AMD EPYC), summing to 60 s.", "BoltzTraP2, band interpolation and Boltzmann transport, 4 runs (6 atoms, 4 bands): from 3 s (149 irreducible k-points) to 32 s (2,155 irreducible k-points) on 4 vCPUs (AMD EPYC), summing to 43 s.", "Together these used 20 vCPU-minutes."]}}